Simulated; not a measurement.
{"formula": "Ca6NiN5", "space_group": "P6_3/mcm", "property": "relaxed structure and formation energy", "method": {"name": "r²SCAN", "program": "dft", "known_error": "On compounds other than oxides and halides in our tests, it missed measured formation enthalpies by 0.06 eV per atom and volumes by 1.6% on average. Its competing phases and elements may have used any of our builds. Put on one zero, their energies agreed within 0.13 meV per atom in nine of ten, but about one magnetic run in fifty ended in another state."}, "notes": ["A learned potential took the relaxation's first steps, and DFT finished it. No distortion of lower symmetry was looked for, except any that an order of spins or orbitals brings, so the crystal may be unstable against one.", "The hull is built from a list of measured and predicted phases of these elements, in the same method. Most of those were relaxed by a learned potential and then loosely by DFT, which in a few left the potential's cell as it was.", "In our tests the cohesive energies of 22 transition metals missed by 0.4 eV per atom on average, and a compound carries its elements' errors in proportion.", "A label such as N1 counts that element's sites, in the structure's order.", "The formation energy is relative to fcc Ca, ferromagnetic fcc Ni and N₂ molecules.", "Our list of phases has no other structure of this formula, so none was compared.", "Its gap is called direct or indirect in the zone of the magnetic cell, which is twice as large as the crystal's primitive cell and folds its bands.", "r²SCAN can choose the wrong magnetic order, or give one to a crystal that really has none."], "caution": "Some of these results are doubtful; see the notes after them.", "values": {"formation_energy_eV_per_atom": -0.846, "energy_above_hull_meV_per_atom": 49, "cohesive_energy_eV_per_atom": 4.27, "band_gap_eV": 0.33, "gap_is_direct": false, "least_direct_gap_eV": 0.41, "density_g_per_cm3": 3.05, "volume_Å3_per_atom": 16.76, "magnetic_order": "antiferromagnetic", "kind_of_order_is_decided_in_this_method": true, "net_moment_μB_per_formula_unit": 0.0, "dimensions_of_bonding": 3, "is_polar": false, "nearest_neighbours_Å": {"Ni–N": 1.79, "Ca–N": 2.4}, "neighbours": {"Ca": "5 N (2 at 2.40, 1 at 2.51 and 2 at 2.69 Å) [CaN₅ square pyramid]", "Ni": "3 N at 1.79 Å [NiN₃ trigonal plane]", "N1": "6 Ca at 2.40 Å", "N2": "1 Ni at 1.79 Å and 6 Ca (2 at 2.51 and 4 at 2.69 Å)"}, "shortest_distances_of_other_pairs_Å": {"Ca–Ni": 2.9, "Ca–Ca": 3.16}, "lowest_mixture_of_other_formulas": [{"formula": "Ca3N2", "space_group": "Ia-3", "share_of_atoms": 0.417, "formation_energy_eV_per_atom": -0.953, "structure_is_from": "the Materials Project"}, {"formula": "Ca2NiN2", "space_group": "I4/mmm", "share_of_atoms": 0.417, "formation_energy_eV_per_atom": -0.854}, {"formula": "CaN", "space_group": "C2/m", "share_of_atoms": 0.167, "formation_energy_eV_per_atom": -0.856, "structure_is_by_analogy": true}], "energy_above_that_mixture_meV_per_atom": 49}, "structure": {"cell": {"a": 6.166, "c": 12.215}, "sites": [["Ca", "12k", 0.3944, 0, 0.1208], ["Ni", "2a", 0, 0, 0.25], ["N", "4d", "1/3", "2/3", 0], ["N", "6g", 0.7101, 0, 0.25]], "relaxed_in": "r²SCAN", "before_relaxation": {"source": "a guess, made by putting other elements into another crystal's structure, and relaxing or resizing it with learned potentials", "space_group": "P6_3/mcm", "cell": {"a": 6.221, "c": 12.228}, "sites": [["Ca", "12k", 0.3958, 0, 0.1214], ["Ni", "2a", 0, 0, 0.25], ["N", "4d", "1/3", "2/3", 0], ["N", "6g", 0.7103, 0, 0.25]]}}, "notes_on_the_results": {"notes": ["Through its 5 N, Ca shares a face with 1 Ca, edges with 5 Ca and 1 Ni, and corners with 12 Ca (Ca–N–Ca 103 to 164°) and 1 Ni. Through its 3 N, Ni shares edges with 6 Ca, and corners with 6 Ca.", "The relaxed crystal is itself among the listed phases, one built by analogy with a form of Ca₆FeN₅.", "In its magnetic order, a distortion strains the crystal by up to 0.7% and shifts atoms by up to 0.07 Å, which is averaged out in the structure that is given.", "Without a U, the gap in r²SCAN of a compound with moments on an open d shell can be several times too narrow."]}, "run_times": {"relaxation_and_ground_state": ["The learned potential PET-OMat, first guess at the structure, which DFT may not use (24 atoms): 10 s on 4 vCPUs (AMD EPYC).", "r²SCAN single point, 3 runs (24 atoms): from 21 s (75 k-points, spin-polarised, light settings) to 44 s (196 k-points, light settings) on 4 vCPUs (AMD EPYC), summing to 1.8 min.", "r²SCAN single point, 17 runs (spin-polarised): from 14 s (24 atoms, 75 k-points, light settings) to 1.8 min (48 atoms, 72 k-points) on 16 vCPUs (AMD EPYC), summing to 13 min.", "r²SCAN relaxation, 6 runs (spin-polarised): from 26 s (24 atoms, 108 k-points, 2 steps) to 68 s (24 atoms, 108 k-points, 8 steps) on 16 vCPUs (AMD EPYC), summing to 4.6 min.", "r²SCAN single point with band energies, 3 runs (48 atoms, 72 k-points, spin-polarised): from 61 s (bands at 13 k-points) to 96 s (bands at 53 k-points) on 16 vCPUs (AMD EPYC), summing to 4.0 min.", "Together these used 6.0 vCPU-hours."]}}